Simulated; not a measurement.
{"formula": "NiRhP", "space_group": "P4/nmm", "property": "electric field gradients and quadrupole couplings", "method": {"name": "r²SCAN", "program": "our DFT code", "known_error": "In our tests on 74 crystals, 83 quadrupole couplings of various elements lay typically 10% from the measured ones, and within 25% four times in five, though small ones can be far off."}, "notes": ["The gradients are for atoms at rest. Vzz is the tensor's principal value of largest size. A coupling is the size of eQVzz/h, for the isotope's tabulated quadrupole moment Q (Stone, IAEA, INDC(NDS)-0833, 2021).", "The gradient at Ni is less sure than the known error says. In our repeats of gradients over 0.3 × 10²¹ V/m² that passed our other checks, our DFT code's and VASP's sizes differed by over a quarter at 17 of 48 sites of Ni and 12 of 44 of Ir, against 4% of all others."], "caution": "Some of these results are doubtful; see the notes after them.", "values": {"sites": {"Ni": {"Vzz_1e21_V_per_m2": 0.68, "asymmetry": 0.0, "Vzz_axis": "along c", "isotope": "61Ni", "quadrupole_coupling_size_MHz": 2.65, "highest_NQR_line_MHz": 1.32}, "Rh": {"Vzz_1e21_V_per_m2": 0.22, "asymmetry": 0.0}, "P": {"Vzz_1e21_V_per_m2": -2.1, "asymmetry": 0.0}}}, "structure": {"origin_choice": 2, "cell": {"a": 3.491, "c": 5.833}, "sites": [["Ni", "2a", 0.75, 0.25, 0], ["Rh", "2c", 0.25, 0.25, 0.3682], ["P", "2c", 0.25, 0.25, 0.753]], "relaxed_in": "r²SCAN", "starting_structure": "a calculated one from the Materials Project"}, "ground_state": {"method": "r²SCAN", "program": "our DFT code", "energy_above_hull_meV_per_atom": 0, "magnetic_order": "none"}, "notes_on_the_results": {"notes": ["By Löwdin's projections, Ni's d orbitals hold 8.91 electrons, and dxy + dx²−y² − (dxz + dyz)/2 − dz² is +0.01, with z along the axis of Vzz. These counts move charge from anions to cations, so they compare only between sites with like neighbours, and to about 0.03 electron. A positive imbalance makes Vzz more positive, but uneven p orbitals, which aren't counted, often outweigh it.", "At Rh and P, a coarser mesh of k-points may change the gradient by up to a quarter, or by 0.04 × 10²¹ V/m² where it is small."]}, "run_times": {"this_property": ["Our DFT code, r²SCAN single point with electric field gradients (6 atoms, 5,488 k-points): 16 s on 16 vCPUs (Intel Xeon).", "Our DFT code, r²SCAN single point with electric field gradients (6 atoms, 2,592 k-points): 13 s on 4 vCPUs (AMD EPYC).", "Our DFT code, r²SCAN single point (6 atoms, 1,210 k-points): 7 s on 4 vCPUs (AMD EPYC).", "Together these used 5.6 vCPU-minutes."]}}